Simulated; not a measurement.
{"formula": "Rb2AgVS4", "space_group": "Fddd", "property": "an insulator's gap by GW with its levels iterated, and r²SCAN's screening held", "method": {"name": "evGW₀, starting from the crystal as relaxed in r²SCAN+rVV10", "program": "VASP 6.6.1; our DFT code", "as_run": ["evGW₀, by VASP on top of our DFT code's G₀W₀, on the structure that r²SCAN+rVV10 relaxed in our DFT code, without spin–orbit coupling or phonons. The levels in G are iterated, while the orbitals and the screening stay r²SCAN's."], "by_quantity": ["band gap, least direct gap: evGW₀"], "in_general": "The quasiparticle levels are put back into the Green's function until they reproduce themselves, while the orbitals and the screening stay r²SCAN's. That suits s and p semiconductors, and fails where r²SCAN's bands are poor. Spin–orbit coupling and phonons are left out. On nine simple solids it missed measured gaps, with phonons' effect removed, by 0.1 eV on average and 0.4 at worst. Our DFT code calculates the first step and VASP the further cycles. Our own scripts extrapolate the first step in plane waves and k-points, add the cycles' change, and interpolate onto denser bands."}, "notes": ["evGW₀, by VASP on top of our DFT code's G₀W₀, on the structure that r²SCAN+rVV10 relaxed in our DFT code, without spin–orbit coupling or phonons. The levels in G are iterated, while the orbitals and the screening stay r²SCAN's."], "values": {"band_gap_by_evGW₀_in_eV": 3.25, "least_direct_gap_by_evGW₀_in_eV": 3.33}, "structure": {"origin_choice": 2, "cell": {"a": 5.784, "b": 13.261, "c": 22.892}, "sites": [["Rb", "16g", 0.125, 0.125, 0.4439], ["Ag", "8a", 0.125, 0.125, 0.125], ["V", "8b", 0.125, 0.125, 0.625], ["S", "32h", 0.0796, 0.2773, 0.9309]], "relaxed_in": "r²SCAN+rVV10", "starting_structure": "a measured one from the Crystallography Open Database"}, "notes_on_the_results": {"notes": ["Band gap by evGW₀: 3.25 eV, indirect, from a point near k = (0.51, 0, 0.06) to Γ. The least direct gap is 3.33 eV, at a point near k = (0.49, 0, 0.01). Here k is in the reciprocal axes of the conventional cell.", "Between the two edge states r²SCAN gives a gap of 1.58 eV, one step of GW from it gives 2.80 and evGW₀ gives 3.25.", "One step keeps only the share Z of the correction, 0.74 at the top and 0.70 at the bottom, and iterating the levels restores part of the rest.", "Convergence: the first step is our DFT code's, extrapolated in its k-mesh and basis, with a remainder that is fitted to higher cutoffs in small cells. What the cycles add to it is VASP's, on 5 k-points with the screening cut off at 100 eV. The numerical error is about ±0.10 eV, its largest part from the first step's extrapolations."], "on_the_method": {"caveats": ["The numerical error is about ±0.10 eV, its largest part from the first step's extrapolations."], "uncertainty_of_the_calculation": {"band gap": "0.1 eV"}}}, "run_times": {"this_calculation": ["Our DFT code, G₀W₀@r²SCAN quasiparticle energies with their ground state, 3 runs (16 atoms): from 23 s (3 k-points, 1,071 bands, 100 eV screening cutoff) to 44 s (9 k-points, 1,071 bands, 100 eV screening cutoff) on 4 vCPUs (AMD EPYC), summing to 1.8 min.", "Our DFT code, G₀W₀@r²SCAN quasiparticle energies with their ground state, 2 runs (16 atoms): 21 s (15 k-points, 1,071 bands, 100 eV screening cutoff) and 44 s (3 k-points, 2,187 bands, 165 eV screening cutoff) on 16 vCPUs.", "Our DFT code, G₀W₀@r²SCAN quasiparticle energies with their ground state (16 atoms, 3 k-points, 4,253 bands, 260 eV screening cutoff): 84 s on 60 vCPUs (AMD EPYC).", "Our DFT code, r²SCAN+rVV10 single point with band energies (16 atoms, 20 k-points, bands at 5 k-points): 13 s on 4 vCPUs (AMD EPYC)."]}}